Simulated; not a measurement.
{"formula": "Mg2OsH6", "space_group": "Fm-3m", "property": "band gap under pressure", "method": {"name": "r²SCAN, from cells of slightly less and more volume with the shape and atoms relaxed, at 0 K", "program": "dft", "known_error": "In our tests of r²SCAN on nine mostly stiff crystals without moments, the gap's dE/d ln V was on average 1.0 eV from the measured one and its dE/dP 7 meV per GPa, though a soft crystal's error per GPa can be many times that."}, "notes": ["The slopes leave out spin–orbit coupling, which can change them.", "The remaining notes are on the crystal's structure and ground state.", "The gap in r²SCAN is typically 20 to 30% too narrow, by our tests.", "With spin–orbit coupling a gap in r²SCAN is usually too narrow, so it needn't be nearer the real one than the gap without."], "values": {"gap_slope_with_pressure_meV_per_GPa": 16.7, "gap_slope_with_log_volume_eV": -1.4, "least_direct_gap_slope_with_log_volume_eV": -1.46, "hydrostatic_bulk_modulus_GPa": 83.8}, "structure": {"cell": {"a": 6.644}, "sites": [["Mg", "8c", 0.25, 0.25, 0.25], ["Os", "4a", 0, 0, 0], ["H", "24e", 0.2534, 0, 0]], "relaxed_in": "r²SCAN", "starting_structure": "a calculated one from the Materials Project"}, "ground_state": {"method": "r²SCAN", "program": "dft", "energy_above_hull_meV_per_atom": 0, "band_gap_eV": 3.83, "band_gap_with_spin_orbit_eV": 3.67, "magnetic_order": "none"}, "notes_on_the_results": {"notes": ["With 2% less and more volume (steps of 0.02 in ln V), and the shape and atoms relaxed, the pressure changes by +1.75 and −1.60 GPa, which is a bulk modulus of 83.8 GPa.", "The r²SCAN gap changes by +28 meV when squeezed and by −28 meV when stretched, so dE/d ln V is −1.40 eV and dE/dP is 16.7 meV per GPa.", "The least direct gap changes by +29 meV when squeezed and by −29 meV when stretched, so its dE/d ln V is −1.46 eV and its dE/dP is 17.4 meV per GPa."]}, "run_times": {"this_property": ["r²SCAN relaxation in a fixed cell, 3 runs (9 atoms, 8×8×8 k-mesh): from 6 s (1 step) to 8 s (3 steps) on 4 vCPUs (AMD EPYC), summing to 21 s.", "r²SCAN single point with band energies, 3 runs (9 atoms, 5×5×5 k-mesh): from 6 s (bands at 33 k-points) to 6 s (bands at 21 k-points) on 4 vCPUs (AMD EPYC), summing to 18 s.", "Together these used 2.6 vCPU-minutes."]}}